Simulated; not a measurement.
{"formula": "NaPuWO4(SeO4)", "space_group": "I-4", "property": "magnetic ordering temperature, exchange couplings and magnons", "method": {"name": "r²SCAN+U (U = 1 eV on Pu and 3 eV on W) fit to collinear orders' energies, with a classical Monte Carlo", "program": "The DFT code and UppASD 6.0.2", "known_error": "Our tests had too few crystals with such spins to give its error."}, "notes": ["These values belong to the calculated collinear order, which may well not be the real one, and another order would have others.", "The couplings are from the energies of collinear orders, with the relaxed crystal held. 6 runs were made, in cells of up to 24 atoms. The k-meshes have 32 to 36 points. The order's distortion, which is averaged out of the structure, is left out of these runs too. It lowers the calculated order, so the model can understate that order's stability and its ordering temperature.", "The Curie–Weiss temperature is much rougher than an ordering temperature, and can have the wrong sign where couplings compete.", "With the same couplings, quantum spins S would have mean-field and Curie–Weiss temperatures (S + 1)/S times as large as these classical ones.", "With a U the couplings and magnons may still be too strong. Classical spins order too low, which can hide that in the temperature.", "The remaining notes are on the crystal's structure and ground state.", "With spin–orbit coupling a gap in r²SCAN+U is usually too narrow, so it needn't be nearer the real one than the gap without.", "r²SCAN+U can choose the wrong magnetic order, or give one to a crystal that really has none."], "caution": "The crystal's structure or ground state is in some doubt; see the notes after the results.", "values": {"curie_temperature_K": null}, "structure": {"cell": {"a": 5.244, "c": 11.551}, "sites": [["Na", "2a", 0, 0, 0], ["Pu", "2c", 0, 0.5, 0.25], ["W", "2b", 0, 0, 0.5], ["Se", "2d", 0, 0.5, 0.75], ["O", "8g", 0.1316, 0.2523, 0.4148], ["O", "8g", 0.1437, 0.7198, 0.8291]], "relaxed_in": "r²SCAN+U (U = 1 eV on Pu and 3 eV on W)", "starting_structure": "a calculated one from the Open Quantum Materials Database"}, "ground_state": {"method": "r²SCAN+U", "program": "dft", "energy_above_hull_meV_per_atom": 55, "magnetic_order": "ferromagnetic", "kind_of_order_is_decided_in_this_method": false}, "notes_on_the_results": {"notes": ["Because of the f moments of Pu, none of the figures below is given as a value.", "They are fitted to E = −Σ J e·e over pairs of unit vectors, so a positive J favours parallel spins. There are 3 couplings, out to 7.4 Å, which take in those of longer bonds. They have as many terms as there are energies, so nothing tests the fit. The spins are Pu 5.0 μB, by the orders' net moments. Spin–orbit coupling is left out, and the functional describes the f moments of Pu badly, so what follows may be far from the truth.", "The chief couplings in meV, each with the first atom's number of such neighbours: Pu–Pu +0.05 (4 at 5.24 Å), +0.01 (8 at 6.86 Å), +0.06 (4 at 7.42 Å).", "All of one atom's couplings add up to: Pu +0.56 meV.", "In the model this order is stable against every small turn, so no spiral, canting or other order lies lower.", "In a classical Monte Carlo (UppASD) it orders at 1.7 K, against 2.2 K in mean field. The Curie–Weiss temperature is +2.2 K for these classical spins.", "Magnons, by UppASD's linear spin-wave theory without anisotropy: their band is 0.32 meV wide, and the stiffness D of ħω = Dq² is 1.5 meV Å², the geometric mean of three principal values that run from 0.77 to 2.0. That is an exchange stiffness A of 0.02 pJ/m.", "The remaining notes are on the crystal's structure and ground state.", "The ground state's moments on plutonium are the spins alone, without the orbital moments that spin–orbit coupling brings. The real moments on plutonium, and their order, may be quite different, or they may vanish.", "The magnetic order is undecided, since the lowest states are too close to rank with confidence.", "The gap depends on the order: in r²SCAN+U and on the same k-points, another state, with opposed spins and no net moment, has a gap that is 0.05 eV wider.", "An order of the f orbitals strains the crystal by up to 0.2%, which is averaged out in the structure that is given."]}, "run_times": {"this_property": ["r²SCAN+U single point, 4 runs (24 atoms, spin-polarised): from 56 s (36 k-points) to 1.7 min (32 k-points) on 16 vCPUs (Intel Xeon), summing to 4.9 min.", "r²SCAN+U single point, 2 runs (24 atoms, 36 k-points, spin-polarised): 3.9 to 4.6 min each on 4 vCPUs (Intel Xeon).", "UppASD, classical Heisenberg Monte Carlo temperature scan with the model's ground state and spin waves (1 spin and 8 couplings per cell, supercells of some thousands of spins): 18 s on 16 vCPUs (AMD EPYC).", "Together these used 2.0 vCPU-hours."]}}